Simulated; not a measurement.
{"title": "O₂ breaking its O–O bond, on bare Ru(10-10)", "sort": "an etchant's dissociation", "process": "chemical etching, by neutral molecules or atoms in a vacuum, with no ions, light or solvent", "equation": "the surface + O₂(g) → 2 O (each on 2 Ru)", "notation": "A star marks an atom that is bound to the rest of the solid, a dot a dangling bond, and (g) one molecule or atom in the gas.", "surface": "bare Ru(10-10).", "molecules": ["O₂, oxygen"], "series": [{"series": "A molecule breaks one of its bonds on a bare surface (the surface: bare Ru(10-10))", "what_changes": "the etchant", "here": "O₂"}, {"series": "A molecule breaks one of its bonds on a bare surface (the etchant: O₂)", "what_changes": "the surface and its site", "here": "bare Ru(10-10)"}], "method": {"slab": "The slab was cut from the bulk crystal, with 8 atomic layers. The lowest 4 are held at the bulk's places. For this record DFT relaxed all but the 32 held atoms of the slab's 64 (Ru₆₄), in a periodic cell of 10.79 by 10.07 Å at 122° (0.92 nm²) that is 25 Å high.", "dft": "Plane-wave PAW DFT, with a cutoff of 540 eV (around which the plane waves fade out), a 3×3 mesh of k-points centred on Γ, Gaussian smearing of 0.2 eV and a dipole correction. Each gas is one molecule in a box, at the same cutoff. Structures were converged on r²SCAN+rVV10's own forces, to 0.03 eV/Å unless a doubt says otherwise, by our optimiser, in which a learned potential only chooses the next point. Each energy is then a single point with a search for lower electronic states, magnetic ones included. The values in rev-vdW-DF2 and RPBE are such single points on r²SCAN+rVV10's structures, and not those methods' own minima or saddles. RPBE has no dispersion term, so can put a state that dispersion binds, as it does a large adsorbed molecule, far too high.", "search": "Paths were searched with the potential PET-MAD (PET-MAD-S 1.6, learned from r²SCAN without spin), with D3(BJ) added. From 6 choices of reacting atoms it relaxed 112 poses with the bonds half made, tried to climb from 16 of them to saddles, and drove the bonds from 10 other starts, and found 15 paths, repeats included. The choices were of these sorts: with only O drawn to Ru; with O drawn to Ru and O to Ru. 4 of the lowest paths were then tried in DFT. The record gives one that runs downhill from the gas if there is one, and otherwise the lowest, preferring those without side reactions. A lower path, or another reaction altogether, may exist. Any barrier between the gas and the path's start wasn't searched for in DFT. Beside those counts, a second search from 40 new starts, with another learned potential, offered DFT no further path. The lowest product was sought from poses of the whole gas, and then by 399 relaxations in another learned potential, with the fragments set down at random sites or as in like cases' products. DFT relaxed 4 of the forms that those searches gave. The times that are listed leave out those searches' runs on the potentials.", "zero_point_terms": "They are harmonic, from the vibrations of 3 atoms at and around the reacting bonds, with all the others held.", "warnings": "The optimiser's points go through the program's interface for dynamics, which can warn of a trajectory's energy whenever the search jumps to an unrelated structure. A real change of electronic state at a given structure shows against its single point, and is then listed as a doubt."}, "known_errors": ["This sort of step hasn't been checked against measurements. Where 17 saddles from the same search were set against experiments, mostly for small molecules on silicon and metals, r²SCAN+rVV10's energy from the gas was off by 0.38 eV on average (70% of their mean size), and too low in 16. In a related check of 14 measured bonds of H, O, Cl and I atoms to metals, r²SCAN+rVV10 overbound by a mean 12% (28% in the four with a halogen), where RPBE erred by 5%.", "In a random 44 steps with a whole barrier, a harder search from another seed moved that by a mean 0.04 eV (3%), and lowered no highest saddle by over 0.05 eV, but in two it found only a barrier 0.3 or 0.5 eV (5 or 48%) higher. Of eight with a partial or stray path, it lowered one by 1.05 eV (75% of those barriers' mean). Of 11 with no barrier, it gave a saddle in one. ", "Energies are electronic ones, extrapolated to no smearing, with no zero-point, thermal or entropy terms and no spin–orbit coupling. They hold for this slab and coverage, and the slab's size wasn't varied for this case."], "doubts": ["Some of these results are doubtful; see the notes after them."], "reacting_bonds": {"mechanism_searched": "One O–O bond parts. The halves were drawn towards open atoms of the surface, but are free to end anywhere, or to part further.", "site_and_mechanism": "with only O drawn to Ru", "bonds_to_break": ["O65–O66"], "pairs_that_the_search_drew_together": ["Ru49–O65"]}, "outcome": "No barrier was found along this path. DFT followed it downhill to the reacted state. It starts 2.61 eV below the reactants apart, with the gas's nearest atom 1.9 Å from one of the surface's. That took a rough scan of the bonds' lengths out of a shallow minimum, which rose by no more than 0.01 eV. The lowest product found is 2 O (each on 3 Ru).", "values": [{"quantity": "barrier from the path's start to its end", "definition": "No saddle was found, in r²SCAN+rVV10. The other methods didn't test that.", "eV": {"r²SCAN+rVV10": 0.0}}, {"quantity": "adsorption energy", "definition": "The energy of the path's start less that of the reactants apart. It's negative where the gas binds, before it reacts. Only places near the reacting sites were searched.", "eV": {"r²SCAN+rVV10": -2.61, "rev-vdW-DF2": -2.8, "RPBE": -2.18}, "agreement": "The slab's 2 methods with dispersion agree on the sign, and span 0.19 eV, or 7% of r²SCAN+rVV10's value. RPBE, without dispersion, has the same sign as r²SCAN+rVV10.", "zero_point_term_to_add_eV": {"r²SCAN+rVV10": 0.03}}, {"quantity": "reaction energy", "definition": "The energy of the path's end less that of the reactants apart. It's negative where the step releases energy. The product is the minimum in which this path ends, and may not be the lowest.", "eV": {"r²SCAN+rVV10": -5.57, "rev-vdW-DF2": -5.66, "RPBE": -4.9}, "agreement": "The slab's 2 methods with dispersion agree on the sign, and span 0.09 eV, or 2% of r²SCAN+rVV10's value. RPBE, without dispersion, has the same sign as r²SCAN+rVV10.", "zero_point_term_to_add_eV": {"r²SCAN+rVV10": 0.04}}, {"quantity": "reaction energy to the lowest product found", "definition": "The energy of the same bond's splitting, to the lowest product of a separate search over sites and conformers, which a learned potential proposed and DFT relaxed. No path to that product was calculated. This case's series take this value. In it O65 is bonded to Ru57, Ru63 and Ru49; O66 is bonded to Ru64, Ru58 and Ru51. r²SCAN+rVV10 chose that product, and in RPBE the record's other one is lower.", "eV": {"r²SCAN+rVV10": -5.83, "rev-vdW-DF2": -5.76, "RPBE": -4.78}, "agreement": "The slab's 2 methods with dispersion agree on the sign, and span 0.07 eV, or 1% of r²SCAN+rVV10's value. RPBE, without dispersion, has the same sign as r²SCAN+rVV10."}], "notes": ["In rev-vdW-DF2 the atoms' moments differ much from r²SCAN+rVV10's in the surface before the step, the path's start and the path's end.", "In RPBE the atoms' moments differ much from r²SCAN+rVV10's in the surface before the step, the path's start and the path's end."], "states": {"about": "All of these are r²SCAN+rVV10's, unless a key names another method. An atom's number is its place in the cell, and a bonded neighbour is any atom within about 1.3 times the sum of the covalent radii, which at a saddle can be a mere contact. Energies count from the surface before the step, with any arriving gas far away. Stiff vibrations are the harmonic ones above 1300 cm⁻¹, of the atoms around the reacting bonds alone. Atoms' moments are Hirshfeld's. Where a molecule has no bound empty level, its LUMO is a state of its box. A d band's centre is taken from 10 eV below the Fermi level to 5 eV above. The dipole is the whole cell's, and is positive where its positive end is on top.", "in_order": [{"state": "the surface before the step", "is": "a minimum", "bonded_neighbours_Å": {"Ru49": "10 Ru at 2.61 to 2.70"}, "bader_charges_e": {"Ru49": -0.03}, "moments_muB": {"cell": 0.0, "Ru49": 0.0}, "work_function_eV": 4.86, "d_band_centres_from_the_fermi_level_eV": {"Ru49": -1.85}, "cell's_moment_by_method_muB": {"r²SCAN+rVV10": 0.0, "rev-vdW-DF2": 0.0, "RPBE": 0.0}, "dipole_e_Å": 0.01}, {"state": "the arriving gas", "is": "a molecule of O₂", "lengths_Å": {"O65–O66": 1.21}, "stiff_vibrations_per_cm": [1627], "bonded_neighbours_Å": {"O65": "O66 1.21", "O66": "O65 1.21"}, "bader_charges_e": {"O65": 0.0, "O66": 0.0}, "moments_muB": {"molecule": 2.0, "O65": 1.0, "O66": 1.0}, "homo_lumo_gap_eV": {"r²SCAN+rVV10": 3.44}}, {"state": "the path's start", "is": "a minimum", "energy_eV": -2.61, "lengths_Å": {"O65–O66": 1.44, "Ru49–O65": 3.45}, "bonded_neighbours_Å": {"Ru49": "10 Ru at 2.61 to 2.70", "O65": "O66 1.44, Ru62 1.89", "O66": "O65 1.44, Ru64 1.89"}, "bader_charges_e": {"Ru49": 0.01, "O65": -0.41, "O66": -0.41, "sum over the atoms from the gas": -0.82}, "moments_muB": {"cell": 0.0, "Ru49": 0.0, "O65": 0.0, "O66": 0.0}, "work_function_eV": 5.34, "dipole_e_Å": -0.24, "other_bonds_since_the_reactants": "Ru62–O65 and Ru64–O66 formed"}, {"state": "the path's end", "is": "a minimum", "energy_eV": -5.57, "lengths_Å": {"O65–O66": 5.39, "Ru49–O65": 3.99}, "bonded_neighbours_Å": {"Ru49": "10 Ru at 2.57 to 2.70", "O65": "Ru60 1.89, Ru62 1.89", "O66": "Ru64 1.89, Ru58 1.89"}, "bader_charges_e": {"Ru49": -0.02, "O65": -0.85, "O66": -0.85, "sum over the atoms from the gas": -1.69}, "moments_muB": {"cell": -2.01, "Ru49": -0.01, "O65": 0.01, "O66": 0.01}, "work_function_eV": 5.34, "dipole_e_Å": -0.24, "other_bonds_since_the_reactants": "Ru58–O66, Ru60–O65, Ru62–O65 and Ru64–O66 formed"}]}, "structures": {"about": "Positions in Å of the reacting groups and the atoms that hold them, with the vacuum along +z. The minima and saddles are r²SCAN+rVV10's. The slab is periodic in its plane, so two bonded atoms may be printed a cell apart.", "the path's start": "Ru49 4.05 5.28 13.00; Ru58 -2.67 3.19 13.71; Ru60 -0.03 3.19 13.71; Ru62 2.73 3.19 13.86; Ru64 5.36 3.19 13.86; O65 3.32 3.19 15.65; O66 4.77 3.19 15.65", "the path's end": "Ru49 4.05 5.25 13.01; Ru58 -2.64 3.19 13.85; Ru60 -0.06 3.19 13.85; Ru62 2.76 3.19 13.85; Ru64 5.34 3.19 13.85; O65 1.35 3.19 15.11; O66 6.74 3.19 15.12"}, "notes_on_the_results": {"doubts": ["In r²SCAN+rVV10 this slab is slightly lower with weak magnetic moments, which are probably an artefact of the functional."]}, "run_times": ["search for the step's paths with the learned potential PET-MAD and D3(BJ) (66 atoms): 742 s on 16 vCPUs (AMD EPYC).", "starts for a second search with the learned potential PET-MAD and D3(BJ) (66 atoms): 217 s on 8 vCPUs (AMD EPYC).", "searches for saddles and their ends with a learned potential, and not DFT (66 atoms): 136 s on one shared H100.", "r²SCAN+rVV10 relaxation, with the learned potential PET-MAD choosing the steps, 8 runs (64 to 66 atoms): 170 to 3,117 s each on 16 vCPUs (AMD EPYC, AMD EPYC 9755, Intel Xeon, Intel Xeon 6975P-C).", "r²SCAN+rVV10 single point, with a search for lower electronic states, 10 runs (64 to 66 atoms): 1,340 to 3,906 s each on 16 vCPUs (AMD EPYC, AMD EPYC 9755, Intel Xeon, Intel Xeon 6975P-C).", "r²SCAN+rVV10 relaxation of a molecule in the DFT code, with the learned potential PET-MAD choosing the steps (2 atoms): 62 s on 8 vCPUs (AMD EPYC).", "r²SCAN+rVV10 single point of a molecule in the DFT code, with a search for lower electronic states (2 atoms): 50 s on 8 vCPUs (AMD EPYC).", "r²SCAN+rVV10 search for saddles and their ends in the DFT code, with the learned potential PET-MAD choosing the steps (66 atoms): 19,711 s on 16 vCPUs (Intel Xeon).", "rev-vdW-DF2 single point, with a search for lower electronic states, 2 runs (64 to 66 atoms): 419 to 770 s each on 16 vCPUs (Intel Xeon, Intel Xeon 6975P-C).", "RPBE single point, with a search for lower electronic states, 2 runs (64 to 66 atoms): 463 to 523 s each on 16 vCPUs (Intel Xeon, Intel Xeon 6975P-C).", "rev-vdW-DF2 single point of a molecule in the DFT code, with a search for lower electronic states (2 atoms): 35 s on 8 vCPUs (Intel Xeon).", "RPBE single point of a molecule in the DFT code, with a search for lower electronic states (2 atoms): 17 s on 8 vCPUs (Intel Xeon).", "rev-vdW-DF2 single points on 2 structures in the DFT code, with a search for lower electronic states (66 atoms): 543 s on 16 vCPUs (AMD EPYC).", "RPBE single points on 2 structures in the DFT code, with a search for lower electronic states (66 atoms): 1,262 s on 16 vCPUs (Intel Xeon).", "r²SCAN+rVV10 force constants by finite differences in the DFT code, 3 runs (64 to 66 atoms): 1,738 to 3,330 s each on 16 vCPUs (Intel Xeon, Intel Xeon 6975P-C).", "r²SCAN+rVV10 force constants by finite differences in the DFT code (2 atoms): 119 s on 8 vCPUs (Intel Xeon)."]}